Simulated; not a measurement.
{"formula": "ZrV(PO4)3", "space_group": "R3c", "property": "band gap under pressure", "method": {"name": "r²SCAN, from cells of slightly less and more volume with the shape and atoms relaxed, at 0 K", "program": "dft", "known_error": "In our tests of r²SCAN on nine mostly stiff crystals without moments, the gap's dE/d ln V was on average 1.0 eV from the measured one and its dE/dP 7 meV per GPa, though a soft crystal's error per GPa can be many times that."}, "notes": ["The remaining notes are on the crystal's structure and ground state.", "The gap in r²SCAN is typically 20 to 30% too narrow, by our tests."], "caution": "Some of these results are doubtful; see the notes after them.", "structure": {"cell": {"a": 8.657, "c": 21.88}, "sites": [["Zr", "6a", 0, 0, -0.0036], ["V", "6a", 0, 0, 0.2205], ["P", "18b", 0.0695, 0.3764, 0.2784], ["O", "18b", 0.0079, 0.1894, 0.5547], ["O", "18b", 0.0621, 0.194, 0.2679], ["O", "18b", 0.1245, 0.4539, 0.6204], ["O", "18b", 0.1888, 0.4645, 0.3345]], "relaxed_in": "r²SCAN", "starting_structure": "a guess, made by putting other elements into a known structure and scaling its cell"}, "values": {"gap_slope_with_pressure_meV_per_GPa": null, "gap_slope_with_log_volume_eV": null, "least_direct_gap_slope_with_log_volume_eV": null, "hydrostatic_bulk_modulus_GPa": null}, "ground_state": {"method": "r²SCAN", "program": "dft", "energy_above_hull_meV_per_atom": 52, "band_gap_eV": 1.64, "magnetic_order": "none"}, "notes_on_the_results": {"notes": ["Under pressure the stress doesn't follow the strain smoothly, as happens near a transition, so the numbers that follow may be far off, and don't count as results. With 2% less and more volume (steps of 0.02 in ln V), and the shape and atoms relaxed, the pressure changes by +0.85 and −1.71 GPa, which is a bulk modulus of 64.0 GPa. Each 1% of volume changes a by −0.14% and c by 1.29%. The r²SCAN gap changes by +34 meV when squeezed and by −34 meV when stretched, so dE/d ln V is −1.72 eV and dE/dP is 26.8 meV per GPa. The least direct gap changes by +31 meV when squeezed and by −30 meV when stretched, so its dE/d ln V is −1.52 eV and its dE/dP is 23.7 meV per GPa.", "Its elastic constants didn't settle whether the structure is mechanically stable, and these results are for it with its symmetry kept."]}, "run_times": {"this_property": ["r²SCAN relaxation in a fixed cell, 7 runs (34 atoms, 108 k-points): from 25 s (4 steps) to 47 s (8 steps) on 16 vCPUs, summing to 4.5 min.", "r²SCAN single point with band energies, 3 runs (34 atoms): from 15 s (25 k-points, bands at 24 k-points) to 18 s (3×3×3 k-mesh, bands at 24 k-points) on 16 vCPUs (AMD EPYC), summing to 49 s.", "Together these used 85 vCPU-minutes."]}}